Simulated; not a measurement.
{"material": "HfSi₂ on c-BN(001)", "family": "contacts to nitride semiconductors", "design": {"semiconductor": "c-BN", "face": "(001)", "contact": "HfSi2"}, "name": "HfSi₂ on c-BN(001)", "semiconductor": "c-BN", "semiconductor_face": "(001)", "contact": "HfSi2", "contact_structure": "C49", "contact_space_group": "Cmcm", "spin": "none, so any magnetic order is left out", "terminating_element": null, "segregated_element": null, "method": "Periodic cells of alternating semiconductor and contact, each with two interfaces and its own orientation of the contact, which takes the strain. The learned potential PET-MAD chose each cell's endings and arrangement. Our DFT code then relaxed all but the semiconductor's middle in r²SCAN (PAW, 480 eV). A barrier joins r²SCAN's Fermi level to the bulk's HSE06 band edges through the electrostatic potential in that middle, with spin–orbit coupling in the valence edge. It and the interface energy are means of the cell's two interfaces. The interface energy is against the bulk semiconductor and the strained contact, whose strain energy is the learned potential's, at the chemical potentials given, which are in the middle of any range that is left free, and against the pure element for any added atoms. That with no reservoir has each cell at the potentials that favour it least, of those that the two crystals allow. A relaxation has settled once its forces are under 0.12 eV/Å and the next step promises under 0.03 eV, or once they are under 0.35 eV/Å and two steps have gained under 0.03 eV.", "check_against_measurements": {"summary": "This method failed its comparison with measurements on such contacts. Against published electron barriers of 13 contacts on GaN and AlN, it was 1.16 eV off (root mean square), though studies of n-type and p-type layers differ by more than that among themselves. Within one study, the difference between two contacts was 1.00 eV off, which is worse than the 0.42 eV of predicting none. AlGaN₂, BN, most compounds and interface energies are unchecked. That comparison came before the search was made to favour stoichiometric faces, and a rerun of most of its cases was still worse than predicting none. The calculated gaps of GaN and AlN are 3.15 and 5.61 eV, against a measured 3.43 (Liu et al., MRS Proceedings) and 6.02 (Physical Review B 82, 075208, 2010). So these values are this method's, and aren't known to be a real contact's.", "properties": {}}, "notes": ["with one cell, the barrier is that of the arrangement found, and another search could give a different one", "every interface is clean and at 0 K; the search lets the outer 3 to 4 Å of each crystal mix, which for a reactive metal can take up most or all of the contact, as that may be only 11 Å thick", "the search is short and can miss the lowest arrangement, and the barriers have no image lowering or band bending", "the k-mesh is shifted to leave out the zone's centre, so states at a band's very edge aren't sampled; a negative barrier means that the Fermi level lies in the band, and its size is rough", "VASP supplied the band edges' small steps from the k-mesh to the true extrema, and the spin–orbit shift", "in choosing the cells, any more or less N than a stoichiometric face has was priced at whichever end of the semiconductor's range of chemical potentials favours it least"], "caution": "Some of these results are doubtful; see the notes after them.", "electron_barrier_eV": 4.2, "hole_barrier_eV": 1.58, "hse06_band_gap_eV": 5.78, "interface_energy_J_per_m2": 1.82, "interface_energy_with_no_reservoir_J_per_m2": 3.96, "values_are": "means over the cells", "cells_without_a_result": 0, "barrier_standard_error_eV": 0.27, "barrier_standard_error_is": "from the 0.27 eV by which such a contact's cells usually scatter", "chemical_potentials_against_the_elements_eV": {"B": -1.32, "N": -1.32, "Hf": -0.84, "Si": -0.42}, "cells": [{"contact_face": "(010)", "contact_strains_percent": [-0.8, -1.1], "area_angstrom2": 26.1, "formula": "B36Hf8N40Si12", "electron_barrier_eV": 4.2, "hole_barrier_eV": 1.58, "interface_energy_J_per_m2": 1.82, "k_mesh": [6, 6, 1], "largest_force_eV_per_angstrom": 0.204, "relaxation_settled": true, "thickest_mixed_layer_angstrom": 0.0, "contact_atoms": 20, "contact_atoms_over_3.6_angstrom_from_the_semiconductors": 8, "structure_from_the_learned_potential": {"lattice_angstrom": [[5.11, 0.0, 0.0], [0.0, 5.11, 0.0], [0.013, -2.547, 30.519]], "species": ["Si", "Si", "Si", "Si", "Hf", "Hf", "N", "N", "N", "N", "B", "B", "B", "B", "N", "N", "N", "N", "B", "B", "B", "B", "N", "N", "N", "N", "B", "B", "B", "B", "N", "N", "N", "N", "B", "B", "B", "B", "N", "N", "N", "N", "B", "B", "B", "B", "N", "N", "N", "N", "B", "B", "B", "B", "N", "N", "N", "N", "B", "B", "B", "B", "N", "N", "N", "N", "B", "B", "B", "B", "N", "N", "N", "N", "B", "B", "B", "B", "N", "N", "N", "N", "Hf", "Hf", "Si", "Si", "Si", "Si", "Hf", "Hf", "Si", "Si", "Si", "Si", "Hf", "Hf"], "cartesian_positions_angstrom": [[3.833, 2.546, -11.599], [1.278, 5.102, -11.599], [1.278, 2.546, -11.591], [3.833, 5.101, -11.591], [2.551, 3.828, -9.329], [-0.004, 1.273, -9.329], [3.832, 2.557, -8.131], [1.277, 5.112, -8.131], [3.831, -0.0, -8.129], [1.276, 2.555, -8.129], [-0.0, 2.609, -7.244], [2.555, 0.054, -7.244], [2.555, 2.501, -7.243], [-0.0, 5.056, -7.243], [2.554, 3.832, -6.314], [-0.001, 1.277, -6.314], [2.554, 1.277, -6.3], [5.11, 3.832, -6.3], [1.286, 3.831, -5.412], [1.27, 1.277, -5.412], [3.841, 1.277, -5.412], [3.825, 3.832, -5.412], [1.277, 5.109, -4.51], [1.277, 2.554, -4.51], [3.832, 2.554, -4.51], [3.832, 5.11, -4.51], [2.556, 2.554, -3.611], [2.555, 0.001, -3.611], [5.11, 2.556, -3.611], [5.11, -0.001, -3.611], [2.555, 3.832, -2.71], [2.555, 1.278, -2.71], [5.11, 3.832, -2.71], [5.11, 1.278, -2.71], [3.832, 1.278, -1.807], [3.832, 3.832, -1.807], [1.278, 1.278, -1.807], [1.278, 3.832, -1.807], [3.832, 2.555, -0.903], [3.832, 5.11, -0.903], [1.278, 2.555, -0.903], [1.278, 5.11, -0.903], [0.0, 0.0, 0.0], [0.0, 2.555, 0.0], [2.555, 0.0, 0.0], [2.555, 2.555, 0.0], [0.0, 1.278, 0.903], [0.0, 3.832, 0.903], [2.555, 1.278, 0.903], [2.555, 3.832, 0.903], [1.278, 3.832, 1.807], [1.278, 1.278, 1.807], [3.832, 3.832, 1.807], [3.832, 1.278, 1.807], [1.278, 5.11, 2.71], [1.278, 2.555, 2.71], [3.832, 5.11, 2.71], [3.832, 2.555, 2.71], [2.557, 2.556, 3.612], [2.555, 0.001, 3.612], [-0.0, 2.556, 3.612], [0.002, 0.001, 3.612], [5.11, 3.833, 4.51], [2.556, 3.833, 4.51], [5.111, 1.278, 4.51], [2.555, 1.278, 4.51], [3.834, 3.84, 5.412], [1.279, 1.286, 5.413], [3.834, 1.271, 5.413], [1.279, 3.826, 5.413], [1.278, 0.001, 6.301], [3.833, 2.555, 6.302], [3.833, 5.11, 6.314], [1.278, 2.556, 6.314], [2.502, 5.11, 7.245], [5.057, 2.556, 7.245], [2.611, 2.557, 7.244], [0.057, 5.112, 7.244], [5.111, 1.279, 8.13], [2.557, 3.834, 8.13], [2.556, 1.278, 8.131], [5.111, 3.833, 8.131], [1.283, 2.559, 9.332], [3.838, 0.004, 9.332], [2.565, 3.836, 11.587], [0.01, 1.281, 11.587], [0.011, 3.838, 11.596], [2.566, 1.283, 11.596], [3.843, 2.558, 13.705], [1.288, 0.003, 13.705], [1.288, 2.558, 14.476], [3.843, 0.003, 14.476], [2.566, 1.279, 16.042], [0.011, 3.834, 16.042], [0.011, 1.279, 16.81], [2.566, 3.834, 16.81]]}, "structure_relaxed_in_r2scan": {"lattice_angstrom": [[5.11, 0.0, 0.0], [0.0, 5.11, 0.0], [0.002, -2.555, 30.666]], "species": ["Si", "Si", "Si", "Si", "Hf", "Hf", "N", "N", "N", "N", "B", "B", "B", "B", "N", "N", "N", "N", "B", "B", "B", "B", "N", "N", "N", "N", "B", "B", "B", "B", "N", "N", "N", "N", "B", "B", "B", "B", "N", "N", "N", "N", "B", "B", "B", "B", "N", "N", "N", "N", "B", "B", "B", "B", "N", "N", "N", "N", "B", "B", "B", "B", "N", "N", "N", "N", "B", "B", "B", "B", "N", "N", "N", "N", "B", "B", "B", "B", "N", "N", "N", "N", "Hf", "Hf", "Si", "Si", "Si", "Si", "Hf", "Hf", "Si", "Si", "Si", "Si", "Hf", "Hf"], "cartesian_positions_angstrom": [[3.833, 2.555, -11.633], [1.278, 5.11, -11.633], [1.278, 2.556, -11.624], [3.833, 5.111, -11.624], [2.557, 3.833, -9.292], [0.002, 1.278, -9.291], [3.835, 2.556, -8.138], [1.278, 5.11, -8.139], [3.835, 0.001, -8.141], [1.278, 2.558, -8.141], [0.005, 2.613, -7.231], [2.559, 0.054, -7.234], [2.553, 2.5, -7.234], [-0.001, 5.053, -7.232], [2.554, 3.832, -6.322], [-0.001, 1.278, -6.325], [2.556, 1.276, -6.308], [5.112, 3.834, -6.304], [1.287, 3.834, -5.415], [1.268, 1.278, -5.419], [3.842, 1.281, -5.415], [3.824, 3.837, -5.418], [1.278, 5.112, -4.511], [1.275, 2.556, -4.514], [3.834, 2.561, -4.511], [3.83, 5.112, -4.512], [2.554, 2.551, -3.614], [2.555, 0.003, -3.611], [5.11, 2.559, -3.611], [5.108, -0.004, -3.613], [2.555, 3.832, -2.71], [2.555, 1.278, -2.71], [5.11, 3.832, -2.71], [5.11, 1.278, -2.71], [3.832, 1.278, -1.807], [3.832, 3.832, -1.807], [1.278, 1.278, -1.807], [1.278, 3.832, -1.807], [3.832, 2.555, -0.903], [3.832, 5.11, -0.903], [1.278, 2.555, -0.903], [1.278, 5.11, -0.903], [0.0, 0.0, 0.0], [0.0, 2.555, 0.0], [2.555, 0.0, 0.0], [2.555, 2.555, 0.0], [0.0, 1.278, 0.903], [0.0, 3.832, 0.903], [2.555, 1.278, 0.903], [2.555, 3.832, 0.903], [1.278, 3.832, 1.807], [1.278, 1.278, 1.807], [3.832, 3.832, 1.807], [3.832, 1.278, 1.807], [1.278, 5.11, 2.71], [1.278, 2.555, 2.71], [3.832, 5.11, 2.71], [3.832, 2.555, 2.71], [2.56, 2.553, 3.612], [2.551, 0.001, 3.613], [-0.004, 2.557, 3.614], [0.005, -0.0, 3.612], [5.111, 3.834, 4.514], [2.555, 3.831, 4.51], [5.111, 1.278, 4.512], [2.557, 1.277, 4.511], [3.833, 3.84, 5.417], [1.281, 1.287, 5.417], [3.833, 1.268, 5.417], [1.279, 3.824, 5.42], [1.282, 0.001, 6.311], [3.834, 2.553, 6.303], [3.834, 5.109, 6.322], [1.279, 2.554, 6.323], [2.505, 5.114, 7.235], [5.055, 2.558, 7.231], [2.613, 2.553, 7.232], [0.057, 5.106, 7.233], [5.112, 1.278, 8.136], [2.554, 3.834, 8.137], [2.553, 1.278, 8.143], [5.108, 3.832, 8.142], [1.278, 2.556, 9.29], [3.833, 0.001, 9.291], [2.557, 3.833, 11.622], [0.002, 1.278, 11.622], [0.002, 3.833, 11.63], [2.557, 1.279, 11.63], [3.835, 2.556, 13.764], [1.28, 0.001, 13.764], [1.28, 2.556, 14.546], [3.835, 0.001, 14.546], [2.558, 1.278, 16.115], [0.003, 3.833, 16.115], [0.003, 1.278, 16.899], [2.558, 3.833, 16.899]]}}], "notes_on_the_results": {"notes": ["in cell 1 the two interfaces together hold much more N than the semiconductor's formula gives, as the search could add and remove atoms; a real contact with less N to draw on could have another barrier", "the search could add or remove atoms at the chemical potentials given, as if from a reservoir, and the interface energy includes what that gained; had the two crystals been their only source, with pure elements left over, the same cells would give 3.96 J/m², or less if those elements reacted in turn"]}, "run_times": ["structure search with the learned potential PET-MAD (96 atoms): 931 s on 16 vCPUs (AMD EPYC).", "r²SCAN relaxation in our DFT code (96 atoms): 210 s on 16 vCPUs (AMD EPYC).", "r²SCAN single point in our DFT code (96 atoms): 160 s on 16 vCPUs (AMD EPYC)."]}